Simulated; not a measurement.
{"formula": "C14H13BN6ORuS", "space_group": "P-1", "property": "relaxed structure and formation energy", "method": {"name": "r²SCAN+rVV10", "program": "dft", "known_error": "On molecular and organic crystals with hydrogen in our tests, none with a Hubbard U, it put 14 formation energies 0.1 eV per atom below their measured enthalpies, and made volumes 5% too small, on average. Its competing phases and elements may have used any of our builds. Put on one zero, their energies agreed within 0.13 meV per atom in nine of ten, but about one magnetic run in fifty ended in another state."}, "notes": ["The hull is built from a list of measured and predicted phases of these elements, in the same method. Most of those were relaxed by a learned potential and then loosely by DFT, which in a few left the potential's cell as it was.", "In our tests the cohesive energies of 22 transition metals missed by 0.4 eV per atom on average, and a compound carries its elements' errors in proportion.", "The formation energy leaves out zero-point energy, which matters with so much hydrogen.", "The cohesive energy is relative to free atoms, and not to free molecules.", "An organic compound can lie far above the hull and still keep, since its bonds change only over high barriers.", "The groups are judged by their atoms' distances, and leave out bonds to metals.", "A label such as C1 counts that element's sites, in the structure's order.", "Our list of phases has no other structure of this formula, so none was compared.", "In a crystal of molecules, the gap in r²SCAN+rVV10 was typically 35 to 45% narrower than by G₀W₀ in our tests."], "structure": {"cell": {"a": 8.823, "b": 9.555, "c": 10.069, "alpha": 74.07, "beta": 77.86, "gamma": 78.75}, "sites": [["Ru", "2i", 0.1658, 0.3078, 0.0909], ["B", "2i", 0.3675, 0.1031, 0.3216], ["C", "2i", 0.0212, 0.0165, 0.2384], ["C", "2i", 0.0502, 0.8879, 0.3423], ["C", "2i", 0.0683, 0.6278, 0.8531], ["C", "2i", 0.1382, 0.2667, 0.9321], ["C", "2i", 0.154, 0.656, 0.7209], ["C", "2i", 0.1609, 0.4671, 0.3361], ["C", "2i", 0.1842, 0.9024, 0.3853], ["C", "2i", 0.2173, 0.4357, 0.4625], ["C", "2i", 0.3032, 0.2964, 0.474], ["C", "2i", 0.3205, 0.6161, 0.7117], ["C", "2i", 0.3405, 0.8802, 1.0046], ["C", "2i", 0.3674, 0.5553, 0.8376], ["C", "2i", 0.3799, 0.9274, 0.8608], ["C", "2i", 0.4754, 0.7904, 0.0471], ["O", "2i", 0.1253, 0.2415, 0.829], ["N", "2i", 0.1309, 0.1018, 0.2203], ["N", "2i", 0.2096, 0.3541, 0.276], ["N", "2i", 0.2305, 0.0312, 0.3108], ["N", "2i", 0.2976, 0.2499, 0.3608], ["N", "2i", 0.4119, 0.2173, 0.0636], ["N", "2i", 0.4716, 0.1325, 0.1776], ["H", "2i", 0.017, 0.2021, 0.62], ["H", "2i", 0.0705, 0.9475, 0.8245], ["H", "2i", 0.0875, 0.5632, 0.2864], ["H", "2i", 0.0973, 0.7082, 0.6306], ["H", "2i", 0.1963, 0.5025, 0.5367], ["H", "2i", 0.2499, 0.8322, 0.4637], ["H", "2i", 0.2304, 0.9058, 0.0695], ["H", "2i", 0.3145, 0.9997, 0.783], ["H", "2i", 0.3667, 0.2269, 0.5546], ["H", "2i", 0.4028, 0.6332, 0.6143], ["H", "2i", 0.4402, 0.0236, 0.4086], ["H", "2i", 0.4845, 0.5193, 0.8615], ["H", "2i", 0.497, 0.7314, 0.1508], ["S", "2i", 0.2041, 0.5513, 0.9692]], "relaxed_in": "r²SCAN+rVV10", "before_relaxation": {"source": "a measured one from the Crystallography Open Database", "space_group": "P-1", "cell": {"a": 8.911, "b": 9.79, "c": 10.2, "alpha": 73.4, "beta": 77.47, "gamma": 78.4}, "sites": [["Ru", "2i", 0.1646, 0.3102, 0.0918], ["B", "2i", 0.3619, 0.1064, 0.3198], ["C", "2i", 0.0234, 0.0232, 0.2361], ["C", "2i", 0.0515, 0.8978, 0.3363], ["C", "2i", 0.0676, 0.6243, 0.853], ["C", "2i", 0.1359, 0.2673, 0.9371], ["C", "2i", 0.1538, 0.6503, 0.723], ["C", "2i", 0.1636, 0.4652, 0.3304], ["C", "2i", 0.1799, 0.9114, 0.3813], ["C", "2i", 0.2209, 0.4329, 0.453], ["C", "2i", 0.3022, 0.2975, 0.4667], ["C", "2i", 0.32, 0.6104, 0.7162], ["C", "2i", 0.3481, 0.8769, 0.9993], ["C", "2i", 0.3634, 0.5528, 0.8385], ["C", "2i", 0.3872, 0.9233, 0.8589], ["C", "2i", 0.4803, 0.7895, 0.0422], ["O", "2i", 0.1205, 0.2412, 0.8379], ["N", "2i", 0.1298, 0.1076, 0.2186], ["N", "2i", 0.2084, 0.3543, 0.2726], ["N", "2i", 0.2266, 0.0375, 0.3109], ["N", "2i", 0.2939, 0.2516, 0.3579], ["N", "2i", 0.4082, 0.2194, 0.0654], ["N", "2i", 0.4671, 0.1361, 0.1788], ["H", "2i", 0.0045, 0.1793, 0.6333], ["H", "2i", 0.0588, 0.954, 0.8129], ["H", "2i", 0.1029, 0.5512, 0.2939], ["H", "2i", 0.1087, 0.6911, 0.6438], ["H", "2i", 0.2069, 0.4915, 0.5135], ["H", "2i", 0.2275, 0.8435, 0.4503], ["H", "2i", 0.2534, 0.899, 0.0543], ["H", "2i", 0.3232, 0.9857, 0.7995], ["H", "2i", 0.3545, 0.2459, 0.5395], ["H", "2i", 0.39, 0.624, 0.6331], ["H", "2i", 0.424, 0.037, 0.411], ["H", "2i", 0.4655, 0.5194, 0.8527], ["H", "2i", 0.4894, 0.7433, 0.1341], ["S", "2i", 0.2011, 0.549, 0.9692]]}}, "values": {"formation_energy_eV_per_atom": -0.058, "energy_above_hull_meV_per_atom": 294, "cohesive_energy_eV_per_atom": 5.08, "band_gap_eV": 2.66, "gap_is_direct": false, "least_direct_gap_eV": 2.69, "density_g_per_cm3": 1.79, "volume_Å3_per_atom": 10.67, "magnetic_order": "none", "covalent_groups_of_non_metals_per_formula_unit": {"C9H10BN6": 1, "C4H3S": 1, "CO": 1}, "dimensions_of_bonding": 0, "is_polar": false, "nearest_neighbours_Å": {"C–H": 1.08, "C–O": 1.16, "B–H": 1.2, "C–N": 1.34, "C–C": 1.36, "C–S": 1.74, "Ru–C": 1.82}, "neighbours": {"Ru": "2 C at 1.82 and 2.04 Å, 3 N (1 at 2.08, 1 at 2.15 and 1 at 2.16 Å) and 1 S at 2.37 Å [RuC₂N₃S octahedron, uneven bonds, angles 85 to 95°]", "B": "1 H at 1.20 Å and 3 N (1 at 1.53 and 2 at 1.54 Å)", "C1, C6, C7, C9, C13 and C14": "1 H at 1.08 Å, 1 N at 1.34 to 1.35 Å and 1 C at 1.38 to 1.40 Å (N–C–C 108 to 110°)", "C2, C5, C8, C10 and C11": "1 H at 1.08 Å and 2 C at 1.36 to 1.43 Å (C–C–C 105 to 116°)", "C3": "1 C at 1.37 Å, 1 S at 1.76 Å (C–C–S 107°) and 1 Ru at 2.04 Å", "C4": "1 O at 1.16 Å and 1 Ru at 1.82 Å (O–C–Ru 178°)", "C12": "1 H at 1.08 Å, 1 C at 1.36 Å and 1 S at 1.74 Å (C–C–S 109°)", "O": "1 C at 1.16 Å", "N1, N2 and N5": "1 C at 1.34 Å, 1 N at 1.35 Å (C–N–N 107°) and 1 Ru at 2.08 to 2.16 Å", "N3, N4 and N6": "1 C at 1.34 to 1.35 Å, 1 N at 1.35 Å (C–N–N 110°) and 1 B at 1.53 to 1.54 Å", "H1, H2, H3, H4, H5, H6, H7, H8, H9, H10, H12 and H13": "1 C at 1.08 Å", "H11": "1 B at 1.20 Å", "S": "2 C at 1.74 and 1.76 Å (95° apart) and 1 Ru at 2.37 Å"}, "lowest_mixture_of_other_formulas": [{"formula": "NH3", "space_group": "P2_13", "share_of_atoms": 0.368, "formation_energy_eV_per_atom": -0.365, "structure_is_from": "the Materials Project"}, {"formula": "C", "share_of_atoms": 0.351}, {"formula": "C3H6N6", "space_group": "P2_1/c", "share_of_atoms": 0.135, "formation_energy_eV_per_atom": -0.23}, {"formula": "NH4B3O5", "space_group": "C2/c", "share_of_atoms": 0.07, "formation_energy_eV_per_atom": -1.793, "structure_is_from": "the Materials Project"}, {"formula": "RuS2", "space_group": "Pa-3", "share_of_atoms": 0.041, "formation_energy_eV_per_atom": -0.74, "structure_is_from": "the Materials Project"}, {"formula": "BN", "space_group": "P6_3/mmc", "share_of_atoms": 0.022, "formation_energy_eV_per_atom": -1.409, "structure_is_from": "the Materials Project"}, {"formula": "Ru", "share_of_atoms": 0.013}], "energy_above_that_mixture_meV_per_atom": 294}, "measured": ["Measured at 295 K: a = 8.911 Å, b = 9.790 Å, c = 10.200 Å, α = 73.40°, β = 77.47° and γ = 78.40° (Pittard et al., Organometallics, 2004; COD 4061112). The relaxed volume is 4.1% smaller. In the measured cell, the relaxed fractional coordinates put every atom but H within 0.11 Å of its measured place, and every H within 0.28 Å. A measured place of H is often rough, above all where it was found with X-rays, which hardly see H and put it too near the atom that it is bonded to."], "notes_on_the_results": {"notes": ["DFT reaches this structure both by itself and after a learned potential has taken the relaxation's first steps. No distortion of lower symmetry was looked for, except any that an order of spins or orbitals brings, so the crystal may be unstable against one.", "The strongest bonds, judged by their lengths, form separate Ru₂B₂C₂₈O₂N₁₂H₂₆S₂ groups, and the shortest contact between those is H–H at 2.15 Å. Between atoms other than H it is C–O at 3.15 Å.", "The formation energy is relative to hcp Ru, α-rhombohedral B, graphite, O₂ molecules, N₂ molecules, H₂ molecules and orthorhombic S₈.", "No moments survive from a start with parallel spins.", "The band gap is indirect, from Γ to a point near k = (0.4, 0.4, 0.67). The least direct gap lies at a point near k = (0.4, 0.44, 0.66). Here k is in the reciprocal axes of the conventional cell."]}, "run_times": {"relaxation_and_ground_state": ["The learned potential PET-MAD, first guess at the structure, which DFT may not use (74 atoms): 78 s on 4 vCPUs (AMD EPYC).", "r²SCAN+rVV10 single point, 2 runs (74 atoms, 12 k-points, spin-polarised): 26 to 34 s each on 16 vCPUs (Intel Xeon).", "r²SCAN+rVV10 relaxation, 5 runs (74 atoms): from 9 s (12 k-points, 2 steps) to 3.6 min (12 k-points, 14 steps) on 16 vCPUs, summing to 5.2 min.", "r²SCAN+rVV10 single point with band energies, 2 runs (74 atoms, 12 k-points): 12 s (bands at 23 k-points) and 35 s (bands at 69 k-points) on 16 vCPUs.", "Together these used 2.0 vCPU-hours."]}}